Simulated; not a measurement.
{"film": "amorphous InGaZnO₄ (cooled at 3 K/ps)", "defect": "an oxygen vacancy", "method": "Plane-wave PAW DFT in VASP 6.6.1, with the potentials In_d, Ga_d_GW, Zn, O and H, at 450 eV, in a periodic amorphous cell of about 72 metal atoms, made self-consistent at the one k-point (¼, ¼, ¼). Each run begins with a rough one in PBEsol, which in a charged cell gives a BRMIX warning, as it starts from neutral atoms. Every run is a single point at a structure that r²SCAN relaxed in our DFT code, in a cell that a learned potential had quenched. A defect's structure is a minimum from a search about one site. It needn't be the lowest there, nor its charge the stable one. The cell has one defect for about 100 O, and a uniform background cancels any charge. Its O are matched to the perfect film's by the least movement, which also names any vacant site, and a distance from the defect is from the nearest of that site and its H. The O K edge is the absorption of X-rays by one O's 1s electron, in the dipole approximation, as the mean of three polarisations. The cell is made self-consistent, without spin, with a whole 1s electron or half of one taken from that O and from the cell, in the meta-GGA r²SCAN or LAK. With that density held, the empty levels are found at four special k-points. A line's energy is its level, plus the cost in total energy of the whole hole in the same functional, plus one constant for each method, which puts crystalline ZnO's highest peak at 537.6 eV, the median of seven published spectra, which span 1.1 eV. Lines are Gaussians, 1 eV wide at half height, and there are no vibrations or excitations of a second electron. Everything is for 528 to 548 eV. The edge is where the cross-section first reaches 0.25 Mb, the mean energy is weighted by it, and a peak is a maximum that stands out by 3% of the highest. An initial-state shift is the depth of r²SCAN's 1s level with no hole, less the mean in the perfect cell. For that, the levels of the half of the atoms that lie furthest from the defect are aligned with the perfect cell's. The O is the hydroxyl's, or at a vacancy the one within 4 Å whose level the vacancy changes most, up or down. It's compared with the O at the same site of the perfect film. A film's spectrum would be the mean over all its O. The initial-state shifts aren't corrected for the charged defect's periodic images or background. In, Ga and Zn count as bonded to O within 2.65, 2.35 and 2.5 Å, and to H within 2.45, 2.2 and 2.25, and H to O within 1.3.", "film's_making": "The film is modelled by 8 cubic, periodic and stoichiometric cells of 168 atoms, with no surface and no hydrogen of their own. A learned potential cooled each from a melt, at 3 K/ps from 1,900 to 700 K, at no pressure. r²SCAN relaxed the cells to zero pressure, though a cube keeps a shear stress of about 1 GPa, and aged them: it put a vacancy (neutral, and +2) or a proton at each O, or a hydride beside each metal atom, relaxed, undid that and relaxed again, and kept any form that was over 0.04 eV lower with no O–O or metal–metal bond. A wider search can still find lower ones. A sputtered or ALD film isn't made so, and its structure may differ.", "known_errors": "At three sites in r²SCAN with a whole hole, a 3×3×3 mesh in place of the four k-points changed the cross-section by 1% on average, and moved the edge and peaks by at most 0.1 eV, though a faint peak can come or go. No larger cell was tried, and no second code has repeated a spectrum.", "lab_check": "Six measured peaks of crystalline β-Ga₂O₃, In₂O₃ and Mg(OH)₂ were compared with our nearest ones. On the scale that we had fixed beforehand, from the highest peaks of ZnO and MgO, r²SCAN's with a whole hole were 1.0 eV off on average, or 30% of the peaks' spacing, which misses our bar of 15%. That matched different peaks of MgO, so after seeing the spectra we set the scale here on ZnO alone. On it the miss is 0.5 eV (15%) with a whole hole in either functional, which is no fresh test. Half a hole does as well on the oxides, but gives no separate first peak in the hydroxide. The heights weren't checked, and we found no measured spectrum of a film like these or of a defect.", "series": "O K edges: oxygen vacancies in amorphous InGaZnO₄ (cooled at 3 K/ps)", "cell": {"name": "cell 3, site 115, from a later search", "atoms_with_no_defect": "In24 Ga24 Zn24 O96", "side_Å": 12.85, "film's_density_g/cm³": 5.88}, "charge": "+2", "metals_about_the_vacant_site_in_the_perfect_film": "GaZn2", "atoms_within_4_Å_of_the_defect_or_described_below,_by_their_numbers_in_this_cell,_xyz_in_Å": "the vacant site: 0.00 0.00 0.00; Zn 50: 1.68 0.38 -1.15; O 163: 0.52 1.92 -0.75; Ga 38: -0.55 1.90 0.78; O 79: -1.23 -1.61 -1.37; O 157: -2.18 1.15 0.26; O 138: 0.92 1.51 1.81; O 85: 2.70 -0.19 0.47; Zn 66: -1.55 -2.39 0.35; In 18: -2.42 0.09 -1.59; Ga 25: 1.72 0.00 2.54; O 165: -0.80 0.55 -2.94; Ga 32: -0.08 -1.43 -2.83; O 113: -2.24 -1.41 1.89; O 153: 1.69 -0.90 -2.65; O 86: 1.65 -1.87 2.33; Ga 40: 2.85 -2.00 0.92; In 21: -0.21 2.62 -2.55; O 119: -0.23 -3.76 0.44; O 128: 0.30 -0.01 3.83; Zn 62: -3.66 -0.23 1.19; O 144: -1.57 3.21 1.72", "about_this_form": ["The film doesn't go back once this defect is undone, so its changes include a lasting rearrangement."], "O": "atom 165", "is": "the most changed O within 4 Å", "neighbours_(and_how_many_O_each_metal_has)": "Ga at 2.11 Å (5 O), In at 2.16 Å (5 O), In at 2.18 Å (5 O), In at 2.20 Å (6 O)", "from_the_defect_Å": 3.09, "in_the_perfect_film": "Ga at 1.90 Å (4 O), In at 2.18 Å (5 O), In at 2.27 Å (6 O), In at 2.27 Å (5 O)", "moved_from_there_Å": 0.14, "initial-state_shift_in_r²SCAN_eV": -0.12, "of_which_the_change_from_the_perfect_film_eV": -0.55, "absorption_in_the_perfect_film": {"cross-section_in_Mb_at_every_0.5_eV_from_528_eV": {"r²SCAN, whole hole": "0.00 0.00 0.00 0.00 0.00 0.00 0.01 0.04 0.14 0.40 0.83 1.19 1.26 1.13 0.96 0.78 0.63 0.55 0.59 0.69 0.76 0.77 0.72 0.66 0.59 0.52 0.48 0.39 0.34 0.36 0.38 0.39 0.36 0.32 0.31 0.32 0.34 0.38 0.38 0.38 0.38", "r²SCAN, half a hole": "0.00 0.00 0.00 0.00 0.00 0.01 0.03 0.09 0.21 0.44 0.76 1.02 1.12 1.16 1.13 0.98 0.78 0.71 0.76 0.85 0.92 0.95 0.94 0.86 0.75 0.71 0.59 0.48 0.47 0.48 0.49 0.46 0.41 0.38 0.36 0.37 0.42 0.43 0.43 0.44 0.39", "LAK, whole hole": "0.00 0.00 0.00 0.00 0.00 0.00 0.01 0.04 0.15 0.42 0.83 1.15 1.22 1.11 0.93 0.74 0.60 0.54 0.57 0.64 0.70 0.73 0.69 0.65 0.58 0.52 0.48 0.39 0.33 0.35 0.38 0.39 0.35 0.32 0.31 0.31 0.34 0.38 0.37 0.37 0.36"}, "peaks_in_eV_(and_Mb)": {"r²SCAN, whole hole": "533.8 (1.27), 538.3 (0.78), 543.3 (0.39)", "r²SCAN, half a hole": "534.6 (1.16), 538.6 (0.95), 547.3 (0.44)", "LAK, whole hole": "533.9 (1.23), 538.4 (0.73), 543.3 (0.39)"}, "edge_eV": {"r²SCAN, whole hole": 532.26, "r²SCAN, half a hole": 532.11, "LAK, whole hole": 532.23}, "mean_energy_eV": {"r²SCAN, whole hole": 538.46, "r²SCAN, half a hole": 538.69, "LAK, whole hole": 538.47}}, "absorption_with_the_defect": {"cross-section_in_Mb_at_every_0.5_eV_from_528_eV": {"r²SCAN, whole hole": "0.00 0.00 0.00 0.00 0.01 0.04 0.09 0.21 0.45 0.77 0.98 1.02 0.88 0.73 0.61 0.52 0.52 0.56 0.56 0.59 0.66 0.77 0.90 0.94 0.85 0.69 0.51 0.41 0.39 0.40 0.40 0.39 0.38 0.36 0.33 0.31 0.31 0.34 0.36 0.35 0.33", "r²SCAN, half a hole": "0.00 0.00 0.00 0.01 0.02 0.06 0.14 0.28 0.50 0.77 1.00 1.07 0.97 0.82 0.67 0.60 0.61 0.62 0.64 0.67 0.73 0.89 1.06 1.12 1.08 0.88 0.67 0.58 0.54 0.53 0.51 0.50 0.47 0.42 0.37 0.36 0.38 0.41 0.41 0.39 0.36", "LAK, whole hole": "0.00 0.00 0.00 0.00 0.01 0.05 0.11 0.24 0.48 0.76 0.92 0.93 0.83 0.71 0.60 0.52 0.53 0.54 0.52 0.55 0.63 0.74 0.86 0.90 0.82 0.68 0.51 0.40 0.38 0.39 0.41 0.41 0.39 0.36 0.33 0.31 0.31 0.34 0.35 0.34 0.31"}, "peaks_in_eV_(and_Mb)": {"r²SCAN, whole hole": "533.3 (1.03), 539.4 (0.94), 547.1 (0.36)", "r²SCAN, half a hole": "533.4 (1.07), 539.5 (1.12), 546.8 (0.41)", "LAK, whole hole": "533.3 (0.95), 539.4 (0.90), 543.2 (0.41), 547.0 (0.35)"}, "edge_eV": {"r²SCAN, whole hole": 531.61, "r²SCAN, half a hole": 531.41, "LAK, whole hole": 531.54}, "mean_energy_eV": {"r²SCAN, whole hole": 538.47, "r²SCAN, half a hole": 538.64, "LAK, whole hole": 538.49}}, "change_from_the_perfect_film_eV": {"edge": {"r²SCAN, whole hole": -0.65, "r²SCAN, half a hole": -0.7, "LAK, whole hole": -0.69}, "mean energy": {"r²SCAN, whole hole": 0.01, "r²SCAN, half a hole": -0.04, "LAK, whole hole": 0.02}}, "run_times": ["r²SCAN ground state, with core levels and field gradients, in VASP, 2 runs (167 to 168 atoms): 554 to 847 s each on 16 vCPUs (AMD EPYC, Intel Xeon).", "r²SCAN single point with a core hole, and its absorption at that density, in VASP, 2 runs (167 to 168 atoms): 1,714 to 2,054 s each on 16 vCPUs (AMD EPYC, Intel Xeon).", "r²SCAN single point with half a core hole, and its absorption at that density, in VASP, 2 runs (167 to 168 atoms): 1,793 to 2,103 s each on 16 vCPUs (AMD EPYC, Intel Xeon).", "LAK single point with a core hole, and its absorption at that density, in VASP, 2 runs (167 to 168 atoms): 2,336 to 3,097 s each on 16 vCPUs (AMD EPYC).", "LAK ground state, with core levels and field gradients, in VASP, 2 runs (167 to 168 atoms): 830 to 971 s each on 16 vCPUs (AMD EPYC)."]}